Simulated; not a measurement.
{"formula": "CaNbNi10", "space_group": "Pmmm", "property": "relaxed structure and formation energy", "method": {"name": "r²SCAN", "program": "dft", "known_error": "On magnetic metals in our tests, it missed measured formation enthalpies by 0.08 eV per atom and volumes by 2% on average. Its competing phases and elements may have used any of our builds. Put on one zero, their energies agreed within 0.13 meV per atom in nine of ten, but about one magnetic run in fifty ended in another state."}, "notes": ["A learned potential took the relaxation's first steps, and DFT finished it. No distortion of lower symmetry was looked for, except any that an order of spins or orbitals brings, so the crystal may be unstable against one.", "The hull is built from a list of measured and predicted phases of these elements, in the same method. Most of those were relaxed by a learned potential and then loosely by DFT, which in a few left the potential's cell as it was.", "In our tests the cohesive energies of 22 transition metals missed by 0.4 eV per atom on average, and a compound carries its elements' errors in proportion.", "The states at the Fermi level are averaged over about 0.1 eV.", "A label such as Ni1 counts that element's sites, in the structure's order.", "Our list of phases has no other structure of this formula, so none was compared.", "r²SCAN can give a metal moments that are too large, or that the real one lacks, and can choose the wrong order."], "structure": {"cell": {"a": 3.913, "b": 4.732, "c": 8.212}, "sites": [["Ca", "1a", 0, 0, 0], ["Nb", "1g", 0, 0.5, 0.5], ["Ni", "1d", 0.5, 0, 0.5], ["Ni", "1f", 0.5, 0.5, 0], ["Ni", "2q", 0, 0, 0.344], ["Ni", "2r", 0, 0.5, 0.1831], ["Ni", "4v", 0.5, 0.2572, 0.2621]], "relaxed_in": "r²SCAN", "before_relaxation": {"source": "a calculated one from the Alexandria database", "space_group": "Pmmm", "cell": {"a": 3.961, "b": 4.783, "c": 8.29}, "sites": [["Ca", "1a", 0, 0, 0], ["Nb", "1g", 0, 0.5, 0.5], ["Ni", "1d", 0.5, 0, 0.5], ["Ni", "1f", 0.5, 0.5, 0], ["Ni", "2q", 0, 0, 0.3438], ["Ni", "2r", 0, 0.5, 0.1832], ["Ni", "4v", 0.5, 0.2572, 0.2621]]}}, "values": {"formation_energy_eV_per_atom": -0.045, "energy_above_hull_meV_per_atom": 89, "cohesive_energy_eV_per_atom": 4.63, "band_gap_eV": 0.0, "states_at_fermi_level_per_eV_per_atom": 0.79, "unenhanced_sommerfeld_coefficient_mJ_per_K2_per_mol_of_atoms": 1.86, "density_g_per_cm3": 7.86, "volume_Å3_per_atom": 12.67, "magnetic_order": "ferromagnetic", "kind_of_order_is_decided_in_this_method": true, "net_moment_μB_per_formula_unit": 3.72, "dimensions_of_bonding": 3, "is_polar": false, "nearest_neighbours_Å": {"Ni–Ni": 2.3, "Nb–Ni": 2.6, "Ca–Ni": 2.8}, "neighbours": {"Ca": "18 Ni at 2.80 to 3.15 Å", "Nb": "18 Ni at 2.60 to 3.07 Å", "Ni1": "8 Ni (4 at 2.30 and 4 at 2.34 Å) and 4 Nb at 3.07 Å [distorted icosahedron]", "Ni2": "8 Ni (4 at 2.44 and 4 at 2.47 Å) and 4 Ca at 3.07 Å [distorted icosahedron]", "Ni3": "9 Ni at 2.34 to 2.71 Å, 2 Nb at 2.69 Å and 1 Ca at 2.82 Å", "Ni4": "9 Ni at 2.36 to 3.01 Å, 1 Nb at 2.60 Å and 2 Ca at 2.80 Å", "Ni5": "8 Ni at 2.30 to 2.44 Å, 2 Nb at 2.99 Å and 2 Ca at 3.15 Å [icosahedron]"}, "shortest_distances_of_other_pairs_Å": {"Ca–Ca": 3.91, "Nb–Nb": 3.91}, "lowest_mixture_of_other_formulas": [{"formula": "Ca2Ni7", "space_group": "R-3m", "share_of_atoms": 0.375, "formation_energy_eV_per_atom": -0.105, "structure_is_from": "the Materials Project"}, {"formula": "NbNi3", "space_group": "Pmmn", "share_of_atoms": 0.333, "formation_energy_eV_per_atom": -0.281, "structure_is_from": "the Materials Project"}, {"formula": "Ni", "share_of_atoms": 0.292}], "energy_above_that_mixture_meV_per_atom": 89}, "notes_on_the_results": {"notes": ["The formation energy is relative to fcc Ca, bcc Nb and ferromagnetic fcc Ni."]}, "run_times": {"relaxation_and_ground_state": ["The learned potential PET-OMat, first guess at the structure, which DFT may not use (12 atoms): 12 s on 4 vCPUs (AMD EPYC).", "r²SCAN single point, 12 runs (12 atoms): from 8 s (210 k-points, light settings) to 26 s (210 k-points, spin-polarised, light settings) on 4 vCPUs (AMD EPYC), summing to 4.1 min.", "r²SCAN single point (12 atoms, 576 k-points, spin-polarised): 48 s on 16 vCPUs (Intel Xeon).", "r²SCAN relaxation, 2 runs (12 atoms, 252 k-points): 8 s (5 steps) and 25 s (spin-polarised, 4 steps) on 16 vCPUs.", "r²SCAN single point with band energies (12 atoms, 576 k-points, bands at 270 k-points, spin-polarised): 36 s on 16 vCPUs (Intel Xeon).", "Together these used 49 vCPU-minutes."]}}